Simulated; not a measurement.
{"formula": "LiCu3TiS4", "space_group": "P-43m", "property": "relaxed structure and ground state", "method": {"name": "revPBE", "program": "dft", "in_general": "The crystal is relaxed with density functional theory in a plane-wave PAW code, using revPBE, a GGA functional, with spin. DFT starts from a learned potential's guess (PET-MAD or PET-OMat) where that lies near the starting structure, and from the starting structure too where the guess goes far. A few collinear magnetic orders are tried wherever a moment survives, and the relaxation keeps the starting symmetry unless such an order lowers it. All this is at 0 K, for perfectly ordered crystals, without zero-point energy, spin–orbit coupling, a Hubbard U or long-range dispersion forces."}, "structure": {"cell": {"a": 5.576}, "sites": [["Li", "1a", 0, 0, 0], ["Cu", "3c", 0, 0.5, 0.5], ["Ti", "1b", 0.5, 0.5, 0.5], ["S", "4e", 0.2623, 0.2623, 0.2623]], "relaxed_in": "revPBE", "starting_structure": "a calculated one, made by putting other elements into a structure from the Materials Project or the Crystallography Open Database and relaxing it with the learned potential PET-OMat", "before_relaxation": {"space_group": "P-43m", "cell": {"a": 5.496}, "sites": [["Li", "1a", 0, 0, 0], ["Cu", "3c", 0, 0.5, 0.5], ["Ti", "1b", 0.5, 0.5, 0.5], ["S", "4e", 0.2599, 0.2599, 0.2599]]}}, "values": {"volume_Å3_per_atom": 19.27, "density_g_per_cm3": 3.58, "formation_energy_eV_per_atom": -0.812, "band_gap_eV": 1.54, "least_direct_gap_eV": 1.9, "magnetic_order": "none"}, "notes_on_the_results": {"notes": ["Relaxed LiCu₃TiS₄: space group P-43m, 9 atoms in the primitive cell, 19.27 Å³ per atom, 3.58 g/cm³", "Neighbours: Li has 4 S at 2.53 Å [LiS₄ tetrahedron]. Cu has 4 S at 2.38 Å and 2 Ti at 2.79 Å [CuS₄ tetrahedron, angles 104 to 112°]. Ti has 4 S at 2.30 Å and 6 Cu at 2.79 Å [TiS₄ tetrahedron]. S has 1 Ti at 2.30 Å, 3 Cu at 2.38 Å and 1 Li at 2.53 Å. The shortest Li–Cu distance is 3.94 Å and Cu–Cu 3.94 Å.", "Formation energy: −0.812 eV per atom, from bcc Li (space group Im-3m), fcc Cu (space group Fm-3m), hcp Ti (space group P6_3/mmc) and orthorhombic S₈ (space group Fddd).", "Magnetism: no moments survive from a start with parallel spins.", "Band gap (revPBE): 1.54 eV, indirect, from R to X. The least direct gap is 1.90 eV, at a point near k = (0.5, 0.5, 0.3). Here k is in the reciprocal axes of the conventional cell."]}, "run_times": {"this_calculation": ["The learned potential PET-MAD, first guess at the structure, which DFT may not use (9 atoms): 12 s on 4 vCPUs (AMD EPYC).", "revPBE single point, 2 runs (9 atoms): 8 s (256 k-points) and 15 s (54 k-points, spin-polarised) on 4 vCPUs (Intel Xeon).", "revPBE relaxation (9 atoms, 54 k-points, 5 steps): 17 s on 4 vCPUs (AMD EPYC).", "revPBE single point with band energies, 3 runs (9 atoms, 54 k-points): from 5 s (bands at 7 k-points) to 14 s (bands at 26 k-points) on 4 vCPUs (Intel Xeon), summing to 31 s.", "Together these used 5.5 vCPU-minutes."]}}